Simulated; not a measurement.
{"formula": "TlCd3(CO3)4", "space_group": "R32", "property": "Bader charges", "method": {"name": "r²SCAN, with Bader's analysis of the density", "program": "our DFT code", "known_error": "In our tests on over 100 crystals, our DFT code's and VASP's mean charges of an element differed by 0.01 e in the median, and by about 0.3 e at most, in perchlorates, where our DFT code's match a calculation with all the electrons."}, "notes": ["A Bader charge is not an oxidation state: in a salt it's usually smaller, and in an alloy it also counts how the atoms share the space.", "Our own script averages the atoms' charges, and gives any maximum of the density on a bond between two like atoms of a non-metal or metalloid to those atoms.", "The values leave out spin–orbit coupling.", "The remaining notes are on the crystal's structure and ground state.", "The gap of an oxide of Zn, Cd, In or tetravalent Sn in r²SCAN is often half the real one.", "r²SCAN can choose the wrong magnetic order, or give one to a crystal that really has none."], "caution": "The crystal's structure or ground state is in some doubt; see the notes after the results.", "structure": {"cell": {"a": 10.08, "c": 8.42}, "sites": [["Tl", "3a", 0, 0, 0], ["Cd", "9d", 0.5289, 0, 0], ["C", "3b", 0, 0, 0.5], ["C", "9e", 0.4692, 0, 0.5], ["O", "9e", 0.596, 0, 0.5], ["O", "9e", 0.8724, 0, 0.5], ["O", "18f", 0.0081, 0.206, 0.8244]], "relaxed_in": "r²SCAN", "starting_structure": "a calculated one from the Alexandria database"}, "values": {"mean_charges_e": {"Tl": 1.25, "Cd": 1.46, "C": 2.37, "O": -1.26}, "mean_basin_volumes_Å3": {"Tl": 21.1, "Cd": 14.6, "C": 3.2, "O": 14.1}}, "ground_state": {"method": "r²SCAN", "program": "our DFT code", "energy_above_hull_meV_per_atom": 47, "magnetic_order": "antiferromagnetic"}, "notes_on_the_results": {"notes": ["The remaining notes are on the crystal's structure and ground state.", "The ground state's band edges weren't searched for again with spin–orbit coupling, so its gap with that may be too wide.", "By the formula's charges, its Tl has a partly filled s shell, so in the real crystal those ions may split into two valences, and have no moments. In our tests the lowest forms of BaBiO₃, SrBiO₃ and BiO₂ had two Bi sites and no moments."]}, "run_times": {"this_property": ["Our DFT code, r²SCAN single point with Bader charges (40 atoms, 80 k-points, spin-polarised): 49 s on 16 vCPUs (Intel Xeon)."]}}